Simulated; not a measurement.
{"step": "CH3OH* → CH3* + OH*", "face": "CsCl-type RuSi(110)", "about": "Part of a network of reactions for the thermal atomic layer deposition of RuSi on itself. The slab was cut from the crystal at rev-vdW-DF2's lattice (a = 2.931 Å), and is 6.3 Å thick, with its lowest 50% of atoms held and Ru and Si outermost. In rev-vdW-DF2 it had the lowest surface energy of 8 endings of 5 low-index faces that aren't polar, each in its smallest cell, at chemical potentials midway between those of the film's equilibria with its two neighbouring solids. In rev-vdW-DF2's tests of this slab with Cl, CO and an adatom, a finer k-mesh than the energies' moved an energy of adsorption by up to 0.03 eV (1.5%), a wider cell (where the site was the same) by 0.02 eV (1.1%), and more held layers by 0.04 eV (2.2%), where the percentages are of those energies' mean size. The film is taken to be this form of the crystal, though it may grow in another, or be amorphous.", "method": "Plane-wave PAW DFT in our DFT code. rev-vdW-DF2 made the structures and vibrations, from starts that learned potentials proposed, and r²SCAN+rVV10, optB88-vdW and RPBE are single points on those structures. optB88-vdW is close kin to rev-vdW-DF2, so their agreement shows little, and RPBE has no dispersion, so it binds large fragments too weakly. A star marks what is adsorbed. Each fragment is alone in its cell on a clean face, where a film that grows is crowded and rough. Energies are electronic, with no zero-point energy unless they say so. The slab is Ru32Si32, with its lowest 32 atoms held, in a cell of 0.97 nm² by 22.5 Å, with a dipole correction. Its k-mesh is 2×2 shifted for structures and 3×3 for energies, which are extrapolated from a Gaussian smearing of 0.2 eV. Each energy had a search for lower electronic states. rev-vdW-DF2's also tested for a magnet, and the other methods have spin only where it found one. Wavenumbers are with the slab held still, so by the reduced mass the stretch of a bond to one of its atoms is too low, by up to about half where that atom is much the lighter. Reactants and products are each at their lowest found, and apart, from runs that aren't among those timed here. Free molecules and solids were relaxed in rev-vdW-DF2 too, in cells and meshes of their own, and each method has one cutoff for them and the slab. Atoms count as bonded within 1.22 times the sum of their covalent radii plus 0.1 Å, and hollows of different stacking aren't told apart.", "search": "The learned potential PET-MAD began 18 scans and 40 guesses with the bonds half made, and refined the lowest, which it also tried at 24 other places. Another learned potential climbed from 32 copies of the lowest tops. DFT tried 3 of the lowest paths, and a lower one may exist. Moves between sites and conformers are taken to be faster than the step. One calculator jumped between all these structures, which is the likely cause of any warning on its trajectory's energy.", "known_errors": ["Against 15 barriers of small molecules on Ru, Rh, Ir and NiAl, derived from measurements (three are those of functionals that match molecular beams, one of them RPBE), the mean absolute error was 0.41 eV (46% of the mean size) in rev-vdW-DF2, 0.50 (55%) in r²SCAN+rVV10, 0.35 (39%) in optB88-vdW and 0.16 (18%) in RPBE. On average rev-vdW-DF2 put the 7 from the gas 0.56 eV (77%) too low, the 5 splittings on the surface 0.29 eV (31%) too low and the 3 recombinations 0.28 eV (22%) too high. In rev-vdW-DF2, 29 differences between them of over 0.2 eV (0.87 on average) were 58% off, and 86% had the right sign. So rev-vdW-DF2 missed our pass mark (0.2 eV and 25%, with differences under 50% off and 85% right in sign). RPBE met it. Trends between faces are barely tested. No measured case had a halogen, a precursor or a large ligand, or was on Mo or a silicide.", "A random 162 steps were searched again on PET-MAD alone, about three times as hard and from another seed. In rev-vdW-DF2 its top was over 0.1 eV lower (about 14% of a typical barrier) in 24, and that much higher in 11. Only 10 of the lower ones were converged saddles that lead to the products, and those were at most 0.5 eV lower.", "As a test of the program alone, VASP made r²SCAN+rVV10 single points on the same structures for 1099 steps of smaller fragments without spin. Its barriers differed from our DFT code's by a mean 0.004 eV (0.6% of their mean size), and by at most 0.03."], "outcome": "The top is a saddle that was converged on DFT's forces, with a negative curvature along its mode. DFT relaxations from its two sides gave the structures before and after it. Those could stop at 0.05 eV/Å, so either may be a shelf and no true minimum.", "top_above_the_reactants_eV": {"rev-vdW-DF2": 1.48, "r²SCAN+rVV10": 1.52, "optB88-vdW": 1.3, "RPBE": 1.33, "range": "0.22 eV, 16% of their mean size (0.22 eV without RPBE)"}, "top_above_the_free_molecule_eV": {"rev-vdW-DF2": 0.89, "r²SCAN+rVV10": 0.81, "optB88-vdW": 0.69, "RPBE": 1.3, "range": "0.61 eV, 66% of their mean size (0.20 eV without RPBE)", "signs": "agree"}, "reaction_energy_eV": {"rev-vdW-DF2": -0.37, "r²SCAN+rVV10": -0.31, "optB88-vdW": -0.51, "RPBE": -0.37, "range": "0.20 eV, 51% of their mean size (0.20 eV without RPBE)", "signs": "agree"}, "rates": {"about": "By transition-state theory, at kT/h over the highest in free energy of the top and the two sides, with no tunnelling, diffusion or count of equivalent paths. Where two fragments meet, a constant is per site, and is to be multiplied by both coverages. The adsorbate's atoms vibrate harmonically on a rigid slab, with imaginary modes and those under 50 cm⁻¹ raised to that, which understates the entropy of what is loosely bound.", "°C": [200, 300, 400], "forward": {"rev-vdW-DF2_zero_point_change_to_the_top_eV": -0.19, "rev-vdW-DF2_prefactor_over_the_top_at_300_°C_per_s": "6.3e+13", "log10_rate_constant_per_s": {"rev-vdW-DF2": [-0.1, 2.5, 4.3], "r²SCAN+rVV10": [-0.5, 2.1, 4.0], "optB88-vdW": [1.8, 4.1, 5.7], "RPBE": [1.6, 3.9, 5.5], "range": [2.3, 2.0, 1.7], "range_without_RPBE": [2.3, 2.0, 1.7]}}, "backward": {"rev-vdW-DF2_zero_point_change_to_the_top_eV": -0.07, "rev-vdW-DF2_prefactor_over_the_top_at_300_°C_per_s": "3.0e+13", "log10_rate_constant_per_s": {"rev-vdW-DF2": [-5.5, -2.1, 0.3], "r²SCAN+rVV10": [-5.4, -2.0, 0.4], "optB88-vdW": [-5.2, -1.8, 0.5], "RPBE": [-3.9, -0.8, 1.4], "range": [1.6, 1.3, 1.1], "range_without_RPBE": [0.3, 0.3, 0.2]}}, "from_the_gas": {"about": "Of an ideal gas that is trapped at every collision, and then either leaves or takes this step, on 15 sites a nm².", "collisions_per_site_and_s_at_10_Pa": [14000.0, 13000.0, 12000.0], "log10_chance_per_collision": {"rev-vdW-DF2": [-10.6, -8.9, -7.7], "r²SCAN+rVV10": [-9.7, -8.2, -7.1], "optB88-vdW": [-8.5, -7.2, -6.2], "RPBE": [-15.0, -12.5, -10.8], "range": [6.5, 5.3, 4.6], "range_without_RPBE": [2.1, 1.7, 1.5]}}}, "in_rev-vdW-DF2": {"apart": {"CH3OH*": "O to 1 Ru", "CH3*": "C to 1 Ru", "OH*": "O to 1 Si"}, "along_the_path": {"before": {"eV_against_the_top_on_the_structures_mesh": -1.28, "parting_C1–O5_Å": 1.45, "bonded": "O to 1 Si"}, "top": {"eV_against_the_top_on_the_structures_mesh": 0.0, "parting_C1–O5_Å": 2.3, "bonded": "O to 1 Si"}, "after": {"eV_against_the_top_on_the_structures_mesh": -1.79, "parting_C1–O5_Å": 3.08, "bonded": "C to 1 Ru; O to 1 Si"}}, "at_the_top": {"bonds_to_the_slab_Å": {"O5–Si(s)": [1.72]}, "own_bonds_Å": {"C1–H2": 1.09, "C1–H3": 1.09, "C1–H4": 1.09, "O5–H6": 0.98}, "bader_charge_e": -0.58, "bader_charges_e": {"C1": -0.01, "H2": 0.05, "H3": 0.07, "H4": 0.06, "O5": -1.3, "H6": 0.56}, "work_function_eV": {"clean": 5.14, "with_it": 4.54}, "moment_of_the_cell_μB": 0.6, "largest_move_of_a_slab_atom_Å": 0.59, "wavenumbers_cm-1": "222i 52 68 70 118 134 248 406 454 518 781 826 1357 1362 3024 3201 3211 3612", "structure_Å": "C1 0.00 0.00 3.62; H2 -0.53 0.28 4.52; H3 0.05 -1.05 3.33; H4 0.65 0.72 3.12; O5 -1.85 0.36 2.31; H6 -2.40 1.07 2.69; Si(s) -1.80 0.37 0.59"}}, "notes": ["No barrier was sought between the gas and its adsorbed state."], "run_times": ["a search for a fragment's poses with the learned potential PET-MAD (70 atoms): 169 s on 16 vCPUs (AMD EPYC).", "a search for a step's saddles with the learned potential PET-MAD (70 atoms): 1,723 s on 16 vCPUs (AMD EPYC).", "rev-vdW-DF2 search for a saddle and its ends in our DFT code, with the learned potential PET-MAD choosing the steps, 3 runs (70 atoms): 572 to 757 s each on 16 vCPUs (AMD EPYC).", "rev-vdW-DF2 relaxation of a slab in our DFT code (64 atoms): 22 s on 16 vCPUs (AMD EPYC).", "rev-vdW-DF2 single point on a slab in our DFT code, with a search for lower electronic states, 4 runs (64 to 70 atoms): 13 to 531 s each on 16 vCPUs (AMD EPYC, Intel Xeon).", "r²SCAN+rVV10 single point on a slab in our DFT code, with a search for lower electronic states, 3 runs (64 to 70 atoms): 57 to 268 s each on 16 vCPUs (AMD EPYC).", "optB88-vdW single point on a slab in our DFT code, with a search for lower electronic states, 3 runs (64 to 70 atoms): 25 to 202 s each on 16 vCPUs (AMD EPYC).", "RPBE single point on a slab in our DFT code, with a search for lower electronic states, 3 runs (64 to 70 atoms): 15 to 176 s each on 16 vCPUs (AMD EPYC).", "searches for saddles and their ends with a learned potential, and not DFT (70 atoms): 33 s on one shared H100.", "rev-vdW-DF2 force constants of an adsorbate by finite differences in our DFT code, 2 runs (70 atoms): 508 to 695 s each on 16 vCPUs (AMD EPYC)."]}